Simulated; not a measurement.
{"formula": "CsCaH3", "space_group": "Pm-3m", "property": "spin–orbit splittings at the band edges", "method": {"name": "r²SCAN with spin–orbit coupling", "program": "dft", "known_error": "In our tests on 11 semiconductors with no atom heavier than tellurium, r²SCAN's split-off energies were typically 5% under the measured ones (in Carrier and Wei, arXiv:cond-mat/0403409), while its gaps are usually too narrow, and its spin splittings have had only one test against measurement (Sakano et al., arXiv:1205.3005)."}, "notes": ["The bands, and so the gap, were made self-consistent with spin–orbit coupling, with no atom moved.", "The crystal has an inversion, which with time reversal keeps every level twofold, so no band's spins are split.", "The remaining notes are on the crystal's structure and ground state.", "The gap in r²SCAN is typically 20 to 30% too narrow, by our tests."], "caution": "The crystal's structure or ground state is in some doubt; see the notes after the results.", "structure": {"cell": {"a": 4.603}, "sites": [["Cs", "1a", 0, 0, 0], ["Ca", "1b", 0.5, 0.5, 0.5], ["H", "3c", 0, 0.5, 0.5]], "relaxed_in": "r²SCAN", "starting_structure": "a calculated one from the Materials Project"}, "values": {"r²SCAN_gap_without_the_coupling_eV": 3.64, "r²SCAN_gap_with_the_coupling_eV": 3.6, "valence_top_at": "M", "conduction_bottom_at": "M", "valence_spin_splitting_meV": 0, "valence_spin_splitting_coefficient_α_eV_Å": 0, "conduction_spin_splitting_meV": 0, "conduction_spin_splitting_coefficient_α_eV_Å": 0}, "ground_state": {"method": "r²SCAN", "program": "dft", "energy_above_hull_meV_per_atom": 6, "magnetic_order": "none"}, "notes_on_the_results": {"notes": ["Without the coupling, neither edge is a threefold level that lies clear of the other bands, so no split-off energy is given.", "The remaining notes are on the crystal's structure and ground state.", "Learned potentials relaxed some other structures of this formula and put them higher, and DFT didn't calculate them, so one may still be lower."]}, "run_times": {"this_property": ["r²SCAN+SOC single point with band energies (5 atoms, 5×5×5 k-mesh, with a search for the band edges over many further k-points): 4 s on 16 vCPUs (AMD EPYC)."]}}